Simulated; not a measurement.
{"formula": "LaCuSnSeS2", "space_group": "Cmcm", "property": "Bader charges", "method": {"name": "r²SCAN, with Bader's analysis of the density", "program": "our DFT code", "known_error": "In our tests on over 100 crystals, our DFT code's and VASP's mean charges of an element differed by 0.01 e in the median, and by about 0.3 e at most, in perchlorates, where our DFT code's match a calculation with all the electrons."}, "notes": ["A Bader charge is not an oxidation state: in a salt it's usually smaller, and in an alloy it also counts how the atoms share the space.", "Our own script averages the atoms' charges, and gives any maximum of the density on a bond between two like atoms of a non-metal or metalloid to those atoms.", "The values leave out spin–orbit coupling.", "The remaining notes are on the crystal's structure and ground state.", "r²SCAN puts Cu's and Ag's filled d levels too high, so such a compound's gap is typically 0.6 to 1.1 eV too narrow, and can close."], "values": {"mean_charges_e": {"La": 1.85, "Cu": 0.35, "Sn": 1.09, "Se": -1.04, "S": -1.13}, "mean_basin_volumes_Å3": {"La": 21.1, "Cu": 13.8, "Sn": 24.0, "Se": 30.5, "S": 28.8}}, "structure": {"cell": {"a": 4.042, "b": 12.997, "c": 11.193}, "sites": [["La", "4a", 0, 0, 0], ["Cu", "4c", 0, 0.4706, 0.25], ["Sn", "4c", 0, 0.7718, 0.25], ["Se", "4c", 0, 0.087, 0.25], ["S", "8f", 0, 0.3616, 0.0871]], "relaxed_in": "r²SCAN", "starting_structure": "a calculated one from the Open Quantum Materials Database"}, "ground_state": {"method": "r²SCAN", "program": "our DFT code", "energy_above_hull_meV_per_atom": 127, "magnetic_order": "none"}, "run_times": {"this_property": ["Our DFT code, r²SCAN single point with Bader charges (12 atoms, 162 k-points): 29 s on 4 vCPUs (AMD EPYC)."]}}